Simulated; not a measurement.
{"formula": "Mg4Se3S", "space_group": "Pmn2_1", "property": "surface energy and band edges", "of": {"face": "(1 1 0)", "termination": "MgSe, with MgSe at 0.44 Å and MgSe at 1.32 Å beneath it as cut"}, "method": {"name": "r²SCAN+rVV10 on a slab, with HSE06 for the band edges that are marked so", "program": "dft", "known_error": "In our tests on ten faces, ionisation energies were on average 0.4 eV off in HSE06 and 0.8 in r²SCAN, and up to 1.1 and 1.7 too low (MgO), and seven faces' affinities 0.3 and 0.4 eV off on average, and up to 0.9 and 1.2; the surface energy is untested."}, "notes": ["The cut breaks 8.1 Mg–Se (2.56 to 2.57 Å) bonds per nm², for the two new faces together.", "The slab is bare and stoichiometric. A learned potential (PET-OMat) chose its cut and starting positions, from which r²SCAN+rVV10 relaxed it, with its middle held. A reconstruction may have been missed.", "The remaining notes are on the crystal's structure and ground state.", "The gap in r²SCAN+rVV10 is typically 20 to 30% too narrow, by our tests."], "caution": "The crystal's structure or ground state is in some doubt; see the notes after the results.", "structure": {"cell": {"a": 8.323, "b": 7.207, "c": 6.699}, "sites": [["Mg", "2a", 0, 0.1541, 0], ["Mg", "2a", 0, 0.8302, 0.4823], ["Mg", "4b", 0.2429, 0.6712, 0.0006], ["Se", "2a", 0, 0.163, 0.6161], ["Se", "4b", 0.2492, 0.3322, 0.1167], ["S", "2a", 0, 0.8316, 0.1162]], "relaxed_in": "r²SCAN+rVV10", "starting_structure": "a calculated one from the Alexandria database", "slab": {"atoms": 48, "thickness_A": 16.3, "surface_cell": {"a": 6.7, "b": 11.01, "gamma": 90.0}}}, "values": {"surface_energy_J_per_m2": 0.63, "ionisation_energy_eV": 6.61, "electron_affinity_eV": 3.12, "ionisation_energy_hse06_eV": 6.91, "electron_affinity_hse06_eV": 3.05, "gap_at_face_eV": 3.49, "tensile_surface_stress_averaged_over_directions_N_per_m": 0.2, "outer_atoms_move_out_from_slab_middle_A": {"Mg": -0.43, "Se": 0.12}}, "ground_state": {"method": "r²SCAN+rVV10", "program": "dft", "energy_above_hull_meV_per_atom": 29, "magnetic_order": "none"}, "notes_on_the_results": {"notes": ["Another cut of this face gives 0.65 J/m².", "The remaining notes are on the crystal's structure and ground state.", "Learned potentials relaxed some other structures of this formula and put them higher, and DFT didn't calculate them, so one may still be lower."]}, "run_times": {"this_property": ["The learned potential PET-OMat, first guess at the structure, which DFT may not use (16 atoms): 7 s on 4 vCPUs (Intel Xeon).", "The learned potential PET-OMat, screening and relaxations of candidate slabs, 3 runs (at most 128 atoms): from 46 s (1 face) to 4.5 min (13 faces) on 16 vCPUs, summing to 6.6 min.", "r²SCAN+rVV10 relaxation in a fixed cell, 10 runs (cell with vacuum): from 14 s (32 atoms, 6 k-points, 6 steps) to 1.9 min (48 atoms, 6 k-points, 4 steps) on 16 vCPUs, summing to 7.7 min.", "r²SCAN+rVV10 single point, 9 runs: from 27 s (16 atoms, 3×3×3 k-mesh) to 79 s (32 atoms, 9 k-points, cell with vacuum) on 4 vCPUs (Intel Xeon), summing to 6.7 min.", "r²SCAN+rVV10 single point, 10 runs (cell with vacuum): from 9 s (32 atoms, 9 k-points) to 51 s (48 atoms, 6 k-points) on 16 vCPUs, summing to 4.2 min.", "r²SCAN+rVV10 single point with band energies, 5 runs (48 atoms, cell with vacuum): from 32 s (9 k-points, bands at 16 k-points) to 1.8 min (6 k-points, bands at 14 k-points) on 16 vCPUs, summing to 6.9 min.", "r²SCAN+rVV10 single point with band energies (16 atoms, 3×3×3 k-mesh, bands at 1 k-point): 31 s on 4 vCPUs (Intel Xeon).", "HSE06 single point, 6 runs: from 28 s (16 atoms, 3×3×3 k-mesh) to 2.0 min (32 atoms, 4 k-points, cell with vacuum) on 16 vCPUs, summing to 5.9 min.", "Together these used 8.9 vCPU-hours.", "These runs were for 5 cuts of its faces together."]}}